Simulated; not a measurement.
{"formula": "Fe4Ir2AlSi", "space_group": "P-4m2", "property": "Mössbauer parameters", "of": {"nucleus": "193Ir"}, "method": {"name": "r²SCAN", "program": "dft", "known_error": "These runs use the DFT code's usual PAW data, as the ground state did."}, "notes": ["The hyperfine field rests on the calculated magnetic order, leaves out its orbital and dipolar parts, which can be as large, and isn't given as a value. It has hardly been tested at this nucleus, and may be several times off.", "Spin–orbit coupling is left out, which can move the gradients at and beside Ir. In our tests it moved some heavy elements' by next to nothing, and Bi's in Bi₂Se₃ by over half.", "The gradients are those of the magnetic state, whose order, uneven filling of the orbitals or slight distortion can give a site a gradient or an asymmetry that the structure's symmetry forbids.", "The remaining notes are on the crystal's structure and ground state.", "r²SCAN puts the magnetic metals Cr, Fe and Co too low in energy beside many of their compounds, so one that has been made can seem unstable, most of all where that element is among its competing phases.", "r²SCAN can give a metal moments that are too large, or that the real one lacks, and can choose the wrong order."], "structure": {"cell": {"a": 4.125, "c": 5.875}, "sites": [["Fe", "1a", 0, 0, 0], ["Fe", "1c", 0.5, 0.5, 0.5], ["Fe", "2g", 0, 0.5, 0.2551], ["Ir", "2g", 0, 0.5, 0.7429], ["Al", "1b", 0.5, 0.5, 0], ["Si", "1d", 0, 0, 0.5]], "relaxed_in": "r²SCAN", "starting_structure": "a calculated one from the Open Quantum Materials Database"}, "values": {"sites": {"Ir": {"isomer_shift_mm_per_s": 0.44, "quadrupole_splitting_mm_per_s": -0.38, "Vzz_1e21_V_per_m2": -2.3, "asymmetry": 0.7, "Vzz_axis": "at right angles to c", "contact_hyperfine_field_T": null}}}, "ground_state": {"method": "r²SCAN", "program": "dft", "energy_above_hull_meV_per_atom": 54, "magnetic_order": "ferromagnetic"}, "notes_on_the_results": {"notes": ["The parameters are for atoms at rest. Velocities are for the γ ray of 73 keV. The splitting has the sign of eQVzz, for the ground level's tabulated quadrupole moment Q of +751 mb (Stone, IAEA, INDC(NDS)-0833, 2021).", "At Ir the calculation gives a contact hyperfine field of −84.4 T, counted as positive along the crystal's net spin moment.", "By Löwdin's projections in the DFT code, Ir's d orbitals hold 8.18 electrons, and dxy + dx²−y² − (dxz + dyz)/2 − dz² is −0.04, with z along the axis of Vzz. These counts move charge from anions to cations, so they compare only between sites with like neighbours, and to about 0.03 electron. A positive imbalance makes Vzz more positive, but uneven p orbitals, which aren't counted, often outweigh it.", "The isomer shift is against Ir metal, from the density at the nucleus by a straight line that is fitted to the measured shifts of 7 sites. So few sites make the known error itself unsure, and five of them are complex ions, which we calculated in salts of our own choice."]}, "run_times": {"this_property": ["r²SCAN single point with electric field gradients (8 atoms, 3,920 k-points, spin-polarised): 57 s on 16 vCPUs (Intel Xeon).", "r²SCAN single point with electric field gradients on a coarser k-mesh as a check (8 atoms, 1,792 k-points, spin-polarised): 79 s on 4 vCPUs (Intel Xeon).", "r²SCAN single point (8 atoms, 864 k-points, spin-polarised): 1.7 min on 4 vCPUs (AMD EPYC).", "Together these used 27 vCPU-minutes."]}}